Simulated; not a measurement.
{"formula": "KIO3", "space_group": "R3m", "property": "refractive index and optical absorption", "method": {"name": "r²SCAN by independent particles, moved to HSE06's gap, without excitons, local fields, phonons or spin–orbit coupling", "program": "dft", "known_error": "In our tests on 54 crystals with direct gaps over 1.2 eV, it missed the refractive index measured below the gap by 3% on average, while Abbe numbers were about a quarter too high, and absorption near the edge was often only half the measured."}, "notes": ["Local fields, which are strong in a molecule or a molecular ion, would lower the index most along its bonds, and can halve the birefringence. If p, d or f levels of I form a band edge, spin–orbit coupling mixes them, which can shrink the spread between polarisations.", "The onsets share the error of HSE06's gap. In our tests on 150 semiconductors to which it gave 1 to 4 eV, HSE06 missed the measured gap by 0.3 eV on average, and was up to about 1 eV too narrow in ionic ones.", "Coordinates of k are in the reciprocal axes of the conventional cell.", "The remaining notes are on the crystal's structure and ground state.", "The gap in r²SCAN is typically 20 to 30% too narrow, by our tests.", "With spin–orbit coupling a gap in r²SCAN is usually too narrow, so it needn't be nearer the real one than the gap without."], "caution": "Some of these results are doubtful; see the notes after them.", "structure": {"cell": {"a": 6.24, "c": 7.95}, "sites": [["K", "3a", 0, 0, 0], ["I", "3a", 0, 0, 0.5043], ["O", "9b", 0.1484, 0.8516, 0.3963]], "relaxed_in": "r²SCAN", "starting_structure": "a calculated one from the Materials Project"}, "values": {"refractive_index_at_long_wavelengths": 1.89, "electronic_permittivity": 3.58, "refractive_index_at_589_nm": 1.95, "refractive_index_at_589_nm_by_polarisation": {"across c": 2.02, "along c": 1.81}, "birefringence_at_long_wavelengths": 0.183, "birefringence_at_589_nm": 0.214, "abbe_number": 19, "onset_of_direct_absorption_at_1_per_μm_eV": 3.64, "onset_above_band_gap_eV": 0.01, "onset_of_direct_absorption_at_10_per_μm_eV": 4.24, "direct_absorption_at_589_nm_per_μm": 0, "efficiency_of_an_ideal_solar_cell_0.5_μm_thick_by_direct_absorption_percent": 0.7}, "measured": ["Measured on KIO3 (triclinic, P1): refractive index 1.6959 (single crystal, at 589 nm, least principal value, 298 K).", "Measured on KIO3 (triclinic, P1): refractive index 1.828 (single crystal, at 500 nm, middle principal value).", "Measured on KIO3 (triclinic, P1): refractive index 1.7 (single crystal, at 500 nm, least principal value).", "Measured on KIO3 (triclinic, P1): refractive index 1.8343 (single crystal, at 589 nm, greatest principal value, 298 K).", "Measured on KIO3 (monoclinic): refractive index 1.828 (single crystal, at 589 nm, middle principal value).", "Measured on KIO3 (P1): refractive index 1.6959 (at 589 nm, least principal value).", "Measured on KIO3 (P1): refractive index 1.8343 (at 589 nm, greatest principal value)."], "ground_state": {"method": "r²SCAN", "program": "dft", "energy_above_hull_meV_per_atom": 8, "magnetic_order": "none"}, "notes_on_the_results": {"notes": ["Every transition is moved up by 0.70 eV, which makes the least direct gap 3.63 eV, as in HSE06. That is also its band gap.", "The transition across r²SCAN's least direct gap, at the zone-boundary point k = (0, 0, 1.5), is allowed: its Kane energy 2|p|²/m is 5.00 eV, as a mean over polarisations (7.5 across c and 0.00 along c). That is summed over the 2 transitions within about 0.03 eV of the lowest.", "Some polarisation reaches 1 per μm at 3.63 eV, and at 4.10 eV all of them do, a spread of 0.47 eV. By axis, it is first reached at 3.63 eV across c and 4.10 eV along c.", "Up to 11 eV, the mean ε₂, smoothed by 0.1 eV, has peaks of 3.4 at 5.7 eV and 3.3 at 9.1 eV.", "Spin–orbit coupling, which is left out, narrows the least direct gap by 0.24 eV, and may move the onsets by as much.", "The remaining notes are on the crystal's structure and ground state.", "The crystal lies 8 meV per atom above another structure of this formula, one from the Materials Project in space group P1."]}, "run_times": {"this_property": ["HSE06 single point with band energies (5 atoms, 108 k-points, bands at 1 k-point): 9 s on 16 vCPUs (AMD EPYC).", "r²SCAN single point with independent-particle optics (5 atoms, 196 k-points, 98-point k-mesh for the optics, 41 bands, k·p interpolation between the k-points): 17 s on 4 vCPUs (AMD EPYC).", "r²SCAN single point with independent-particle optics (5 atoms, 196 k-points, 1 k-point for the optics, 10 empty bands): 6 s on 4 vCPUs (AMD EPYC).", "Together these used 3.9 vCPU-minutes."]}}